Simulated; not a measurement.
{"formula": "Ga2S3", "space_group": "P6_1", "property": "phonon spectrum", "method": {"name": "harmonic phonons by finite displacements in r²SCAN", "program": "The DFT code for the forces and phonopy 4.13 for the interpolation, with our own scripts for the force constants and sums", "known_error": "In our tests of r²SCAN on insulators without moments, the highest optical frequency at Γ, without any longitudinal shift, was typically 1.3% from the measured one (91 crystals) and the entropy at 298 K 1.2% (62), with nine in ten within about 6 and 4%, but one soft polar mode was 30% too low."}, "notes": ["The force constants are from frozen waves at 4 distinct wavevectors, on a superlattice that is at least 12 Å across.", "The LO–TO splitting is from Born charges and ε∞ found by perturbation theory with r²SCAN.", "The optical frequencies at Γ are without the shift of the longitudinal modes.", "The sums over the modes are given whether or not the crystal survives to each temperature, and leave out anharmonicity and thermal expansion.", "An instability between the calculated wavevectors could be missed, as could a weak one to a uniform strain.", "The Debye temperature is that of a Debye spectrum with the same mean frequency, and can lie far from the usual one, which rests on the sound waves.", "The dispersion's lines are in the reciprocal axes of the conventional cell, and run from Γ up to the wave that doubles the primitive cell. A point with * is interpolated, which is least sure for the lowest branches, and can make a real mode imaginary. At ζ = 0 the longitudinal modes have their shift for that direction.", "The remaining notes are on the crystal's structure and ground state.", "The gap in r²SCAN is typically 20 to 30% too narrow, by our tests."], "values": {"has_imaginary_modes": false, "highest_frequency_cm-1": 427, "optical_frequencies_at_gamma_cm-1": [45, 45, 46, 48, 65, 72, 72, 77, 78, 78, 88, 90, 90, 104, 104, 105, 107, 107, 107, 118, 126, 126, 129, 129, 136, 140, 140, 141, 146, 146, 147, 147, 150, 158, 158, 159, 166, 166, 173, 226, 226, 227, 245, 245, 263, 272, 272, 275, 275, 278, 280, 301, 316, 320, 320, 321, 323, 323, 325, 325, 331, 331, 331, 333, 343, 343, 343, 346, 346, 348, 352, 356, 356, 364, 364, 384, 384, 385, 385, 389, 389, 405, 405, 406, 406, 406, 406], "highest_longitudinal_frequency_at_gamma_cm-1": 427, "frequencies_at_zone_boundary_cm-1": {"A": [24, 24, 25, 25, 50, 50, 59, 59, 63, 63, 77, 77, 78, 78, 95, 95, 105, 105, 105, 105, 116, 116, 121, 121, 124, 124, 136, 136, 140, 140, 142, 142, 146, 146, 149, 149, 159, 159, 160, 160, 171, 171, 227, 227, 231, 231, 258, 258, 272, 272, 275, 275, 279, 279, 317, 317, 320, 320, 322, 322, 326, 326, 328, 328, 333, 333, 342, 342, 345, 345, 345, 345, 351, 351, 361, 361, 366, 366, 384, 384, 386, 386, 392, 392, 405, 405, 405, 405, 406, 406], "M": [54, 57, 66, 68, 70, 74, 79, 80, 82, 83, 89, 89, 92, 97, 99, 101, 101, 104, 105, 108, 108, 111, 114, 116, 117, 120, 121, 122, 124, 128, 129, 132, 137, 137, 143, 145, 147, 150, 156, 160, 162, 167, 233, 235, 250, 251, 257, 262, 263, 267, 269, 276, 280, 283, 306, 310, 315, 318, 319, 321, 328, 328, 330, 330, 336, 337, 341, 341, 343, 345, 345, 347, 350, 350, 353, 355, 357, 360, 384, 385, 388, 388, 393, 395, 407, 408, 411, 412, 421, 422], "L": [56, 56, 66, 66, 70, 70, 80, 80, 83, 83, 92, 92, 96, 96, 98, 98, 101, 101, 107, 107, 110, 110, 114, 114, 117, 117, 122, 122, 126, 126, 131, 131, 138, 138, 145, 145, 147, 147, 158, 158, 165, 165, 234, 234, 251, 251, 258, 258, 265, 265, 273, 273, 282, 282, 309, 309, 315, 315, 321, 321, 327, 327, 332, 332, 336, 336, 340, 340, 346, 346, 346, 346, 349, 349, 354, 354, 359, 359, 385, 385, 388, 388, 394, 394, 407, 407, 412, 412, 421, 421]}, "dispersion_cm-1": {"(ζ, 0, 0)": {"ζ = 0": [0, 0, 0, 45, 45, 45, 48, 65, 72, 72, 77, 78, 78, 88, 89, 90, 104, 105, 105, 107, 107, 107, 118, 126, 127, 129, 129, 136, 140, 140, 141, 146, 146, 147, 147, 150, 158, 159, 162, 166, 166, 173, 226, 226, 227, 245, 245, 263, 272, 272, 275, 278, 278, 280, 301, 316, 320, 320, 321, 323, 324, 325, 331, 331, 331, 333, 342, 343, 343, 343, 346, 348, 352, 356, 356, 357, 364, 368, 383, 384, 385, 385, 389, 390, 405, 405, 406, 406, 406, 427], "ζ = 1/4*": [36, 38, 53, 58, 59, 61, 67, 71, 77, 81, 83, 85, 87, 91, 94, 98, 99, 102, 106, 107, 108, 112, 114, 118, 118, 126, 128, 130, 131, 132, 136, 138, 141, 143, 146, 149, 151, 155, 159, 162, 164, 170, 228, 232, 233, 248, 251, 264, 267, 270, 274, 277, 278, 280, 303, 314, 317, 319, 319, 321, 325, 326, 329, 331, 333, 337, 340, 343, 343, 345, 346, 347, 352, 353, 354, 357, 358, 364, 384, 384, 386, 386, 390, 392, 406, 407, 408, 411, 416, 425], "ζ = 1/2": [54, 57, 66, 68, 70, 74, 79, 80, 82, 83, 89, 89, 92, 97, 99, 101, 101, 104, 105, 108, 108, 111, 114, 116, 117, 120, 121, 122, 124, 128, 129, 132, 137, 137, 143, 145, 147, 150, 156, 160, 162, 167, 233, 235, 250, 251, 257, 262, 263, 267, 269, 276, 280, 283, 306, 310, 315, 318, 319, 321, 328, 328, 330, 330, 336, 337, 341, 341, 343, 345, 345, 347, 350, 350, 353, 355, 357, 360, 384, 385, 388, 388, 393, 395, 407, 408, 411, 412, 421, 422]}, "(ζ, ζ, 0)": {"ζ = 0": [0, 0, 0, 45, 45, 45, 48, 65, 72, 72, 77, 78, 78, 88, 89, 90, 104, 105, 105, 107, 107, 107, 118, 126, 127, 129, 129, 136, 140, 140, 141, 146, 146, 147, 147, 150, 158, 159, 162, 166, 166, 173, 226, 226, 227, 245, 245, 263, 272, 272, 275, 278, 278, 280, 301, 316, 320, 320, 321, 323, 324, 325, 331, 331, 331, 333, 342, 343, 343, 343, 346, 348, 352, 356, 356, 357, 364, 368, 383, 384, 385, 385, 389, 390, 405, 405, 406, 406, 406, 427], "ζ = 1/3*": [71, 71, 71, 73, 73, 73, 83, 83, 83, 86, 89, 89, 92, 92, 94, 100, 101, 101, 103, 103, 107, 109, 109, 109, 113, 116, 116, 118, 118, 120, 132, 137, 137, 143, 145, 145, 149, 149, 153, 164, 164, 167, 239, 246, 246, 253, 253, 258, 269, 269, 272, 277, 277, 277, 308, 308, 315, 318, 321, 321, 328, 330, 330, 334, 336, 336, 341, 341, 341, 342, 346, 347, 347, 353, 353, 355, 355, 358, 386, 386, 386, 391, 391, 396, 409, 410, 410, 416, 416, 419], "ζ = 1/2": [54, 57, 66, 68, 70, 74, 79, 80, 82, 83, 89, 89, 92, 97, 99, 101, 101, 104, 105, 108, 108, 111, 114, 116, 117, 120, 121, 122, 124, 128, 129, 132, 137, 137, 143, 145, 147, 150, 156, 160, 162, 167, 233, 235, 250, 251, 257, 262, 263, 267, 269, 276, 280, 283, 306, 310, 315, 318, 319, 321, 328, 328, 330, 330, 336, 337, 341, 341, 343, 345, 345, 347, 350, 350, 353, 355, 357, 360, 384, 385, 388, 388, 393, 395, 407, 408, 411, 412, 421, 422]}, "(0, 0, ζ)": {"ζ = 0": [0, 0, 0, 45, 45, 46, 48, 65, 72, 72, 77, 78, 78, 89, 89, 97, 104, 104, 107, 107, 107, 109, 118, 126, 126, 129, 129, 138, 140, 140, 141, 146, 146, 147, 147, 150, 158, 158, 160, 166, 166, 173, 226, 226, 228, 245, 245, 263, 272, 272, 275, 275, 278, 281, 316, 319, 320, 320, 323, 323, 325, 325, 327, 331, 331, 333, 343, 343, 343, 344, 346, 346, 348, 356, 356, 364, 364, 366, 384, 385, 385, 389, 389, 393, 405, 405, 406, 406, 406, 406], "ζ = 1/4*": [12, 13, 25, 35, 37, 53, 56, 63, 67, 73, 75, 77, 78, 78, 96, 97, 99, 106, 106, 107, 111, 114, 120, 121, 126, 127, 131, 138, 139, 141, 142, 143, 146, 146, 148, 150, 158, 158, 160, 163, 168, 172, 226, 227, 228, 237, 252, 262, 271, 273, 273, 277, 277, 280, 316, 318, 320, 321, 322, 323, 326, 326, 327, 329, 332, 333, 342, 343, 344, 344, 345, 346, 348, 353, 359, 363, 365, 366, 384, 384, 385, 388, 391, 392, 405, 405, 405, 405, 406, 406], "ζ = 1/2": [24, 24, 25, 25, 50, 50, 59, 59, 63, 63, 77, 77, 78, 78, 95, 95, 105, 105, 105, 105, 116, 116, 121, 121, 124, 124, 136, 136, 140, 140, 142, 142, 146, 146, 149, 149, 159, 159, 160, 160, 171, 171, 227, 227, 231, 231, 258, 258, 272, 272, 275, 275, 279, 279, 317, 317, 320, 320, 322, 322, 326, 326, 328, 328, 333, 333, 342, 342, 345, 345, 345, 345, 351, 351, 361, 361, 366, 366, 384, 384, 386, 386, 392, 392, 405, 405, 405, 405, 406, 406]}}, "density_of_states": {"bin_width_cm-1": 25, "percent_of_modes": [0, 1, 6, 10, 12, 10, 6, 0, 0, 4, 6, 3, 7, 14, 6, 7, 7, 0]}, "mean_frequency_cm-1": 229, "mean_frequency_by_element_cm-1": {"Ga": 180, "S": 262}, "debye_temperature_of_the_mean_frequency_K": 439, "widest_gap_cm-1": 52, "branch_groups": [{"branches": 42, "range_cm-1": [0, 173], "kinetic_energy_percent": {"Ga": 58, "S": 42}}, {"branches": 12, "range_cm-1": [225, 283], "kinetic_energy_percent": {"S": 64, "Ga": 36}}, {"branches": 24, "range_cm-1": [301, 368], "kinetic_energy_percent": {"S": 84, "Ga": 16}}, {"branches": 6, "range_cm-1": [383, 396], "kinetic_energy_percent": {"S": 64, "Ga": 36}}, {"branches": 6, "range_cm-1": [405, 427], "kinetic_energy_percent": {"S": 77, "Ga": 23}}], "zero_point_energy_meV_per_atom": 42.6, "vibrational_free_energy_meV_per_atom": {"50 K": 42, "100 K": 39, "200 K": 24, "298 K": -1, "600 K": -118, "1000 K": -331}, "vibrational_entropy_J_per_K_mol_atoms": {"50 K": 2.9, "100 K": 8.9, "200 K": 20.0, "298 K": 28.3, "600 K": 44.7, "1000 K": 57.2}, "isochoric_heat_capacity_J_per_K_mol_atoms": {"50 K": 5.7, "100 K": 12.2, "200 K": 19.4, "298 K": 22.1, "600 K": 24.2, "1000 K": 24.7}, "isochoric_specific_heat_at_298_K_J_per_g_K": 0.469, "mean_on_site_force_constant_N_per_m": {"Ga": 183, "S": 154}, "rms_displacement_along_one_axis_at_298_K_Å": {"Ga": 0.101, "S": 0.107}, "rms_displacement_along_one_axis_at_0_K_Å": {"Ga": 0.044, "S": 0.053}, "rms_displacement_by_axis_at_298_K_Å": {"Ga": {"c": 0.099, "perpendicular to c": 0.102}, "S": {"c": 0.106, "perpendicular to c": 0.107}}}, "measured": ["Measured on Ga2S3 (monoclinic ordered metal-deficient zinc blende, Cc): heat capacity 112.6 J/(mol K), or 22.52 J/(K·mol of atoms) (powder, 298 K, Tian-Calvet and relaxation calorimetry).", "Measured on Ga2S3 (monoclinic ordered metal-deficient zinc blende, Cc): heat capacity 112.6 J/(mol K) (powder, 298 K, Tian-Calvet and relaxation calorimetry).", "Measured on Ga2S3 (Cc): highest zone-centre phonon 411 cm⁻¹ (powder, infrared spectroscopy).", "Measured on Ga2S3 (Cc): highest zone-centre phonon 407 cm⁻¹ (powder, Raman scattering).", "Measured on Ga2S3 (Cc): standard entropy 34 cal/(mol K) (298 K).", "Measured on Ga2S3 (Cc): standard entropy 33.4 cal/(mol K) (298 K).", "Measured on Ga2S3 (Cc): standard entropy 27.95 J/(K·mol of atoms) (298 K).", "Measured on Ga2S3 (γ, F-43m): zone-centre LO phonon 10.8 THz (298 K, infrared reflectivity).", "Measured on Ga2S3 (γ, F-43m): zone-centre LO phonon 10.8 THz, or 360 cm⁻¹ (298 K, infrared reflectivity)."], "structure": {"cell": {"a": 6.477, "c": 18.14}, "sites": [["Ga", "6a", 0.0055, 0.3316, 0], ["Ga", "6a", 0.0183, 0.364, 0.6636], ["S", "6a", 0.0014, 0.3457, 0.872], ["S", "6a", 0.0149, 0.3337, 0.5363], ["S", "6a", 0.0138, 0.6744, 0.7113]], "relaxed_in": "r²SCAN", "starting_structure": "a calculated one from the Materials Cloud three-dimensional crystals database, as copied in the data set Massive Atomic Diversity"}, "ground_state": {"method": "r²SCAN", "program": "dft", "energy_above_hull_meV_per_atom": 0, "magnetic_order": "none"}, "notes_on_the_results": {"notes": ["The zone's boundary is listed only where a wave doubles the cell. The softest mode there has 59% of its kinetic energy on Ga and 41% on S, and moves the atoms mostly perpendicular to c."]}, "run_times": {"this_property": ["r²SCAN single point, 138 runs: from 23 s (30 atoms, 72 k-points) to 1.8 min (60 atoms, 36 k-points) on 16 vCPUs (AMD EPYC), summing to 2.5 h.", "r²SCAN DFPT permittivity and Born charges with their ground state (30 atoms, 50 k-points, further k-points of its own for the field's response): 99 s on 16 vCPUs (AMD EPYC).", "phonopy, phonon spectrum and thermal properties from given force constants (30 atoms): 7 s on 4 vCPUs (AMD EPYC).", "phonopy, phonon density of states from given force constants (30 atoms): 4 s on 4 vCPUs (AMD EPYC).", "phonopy, phonon dispersion from given force constants (30 atoms): 2 s on 4 vCPUs (AMD EPYC).", "Together these used 41 vCPU-hours."]}}